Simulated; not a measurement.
{"formula": "Mn2Pd3Cu2", "space_group": "C2/m", "property": "altermagnetism and spin splitting", "method": {"name": "r²SCAN", "program": "dft", "known_error": "Its classing of a given order agreed with a second analysis for all 137 antiferromagnets in our tests, so it is as sure as the calculated order and structure."}, "notes": ["In the calculated order, spins are opposed in all of the Mn–Mn pairs at 2.87 Å and in none at 3.64 Å. The real crystal's pattern can be another.", "The remaining notes are on the crystal's structure and ground state.", "r²SCAN can give a metal moments that are too large, or that the real one lacks, and can choose the wrong order."], "structure": {"cell": {"a": 8.299, "b": 3.897, "c": 6.109, "beta": 99.7}, "sites": [["Mn", "4i", 0.2918, 0, 0.847], ["Pd", "2a", 0, 0, 0], ["Pd", "4i", 0.4177, 0, 0.2882], ["Cu", "4i", 0.1376, 0, 0.4339]], "relaxed_in": "r²SCAN", "starting_structure": "a calculated one from the Alexandria database"}, "values": {"is_altermagnet": false, "largest_spin_moment_within_a_sphere_μB": 4.07}, "ground_state": {"method": "r²SCAN", "program": "dft", "energy_above_hull_meV_per_atom": 48, "magnetic_order": "antiferromagnetic"}, "notes_on_the_results": {"notes": ["It isn't an altermagnet, since a translation takes one spin's atoms to the other's, which makes the two spins' bands the same at every k-point. None of the orders that were searched is one."]}}